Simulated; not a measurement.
{"subject": "A step of wet etching: the Ge–H bond of Ge(GeH₃)₂(OH)–H, attacked in water by HF₂⁻, with 3 further water molecules", "context": "The cluster is a free molecule that stands for one site of germanium, with no lattice to hold it. The etchant is met in buffered and dilute HF. Clusters and etchants are crossed systematically, so this needn't be a workable etch, and one step's rate isn't a film's etch rate.", "cluster_smiles": "[OH][Ge:1]([GeH3])([GeH3])[H:2]", "etchant_smiles": "[F-:3].F", "numbered_atoms": "1 is the centre, 2 leaves it, and 3 or an atom like it attacks. Protons on N, O, S and halogens are free to move, so the names are of the starting forms.", "total_charge": -1, "method": {"search": "A learned potential (OrbMol-v2), with a correction for the solvent that we fitted to DFT, searched at random for the complexes, intermediates and saddles, with protons passing directly or by way of the other molecules. It kept only paths on which the named etchant breaks the named bond, though a water may bind the centre too, and which leave the cluster's other bonds whole. So an attack by another of the molecules, on another bond or on a capping group may be faster. Most of that search ran on a quicker network that we taught to copy the potential, which then refined the lowest. All structures are closed shells, so no path by way of radicals, or of the solid's own electrons and holes, was searched.", "structures_and_vibrations": "B3LYP-D4 in PySCF, in a C-PCM continuum of water with SMD's radii (but at least 2 Å for metals), then converged the lowest candidates, followed each saddle downhill to both its ends by relaxations in short steps, and gave the vibrations, by differences of its forces. Its basis is def2-SVP on H to F, and def2-TZVP on heavier atoms without the main groups' f functions, with diffuse functions on N, chalcogens and halogens. Every structure, vibration and energy here is from DFT or beyond. ", "energies": "Final energies are single points by PySCF, in the def2-TZVPD basis with density fitting, in SMD's continuum of water at 25 °C, with SMD18's radii for Br and I and at least 2 Å for each metal. Elements past Kr have def2's scalar-relativistic core potentials, and there is no other relativity, no spin–orbit coupling and no counterpoise correction. The second continuum is C-PCM, with 1.2 times the van der Waals radii (1.32 Å for H, and at least 2.4 Å for metals) and no surface tensions. The values in a vacuum are on the same structures. There most ions with two or more negative charges don't bind their last electrons, which only the basis holds in. CCSD(T) is a composite estimate of its basis limit in a vacuum, with ωB97M-V's solvation energy added: Hartree–Fock in quadruple zeta, MP2's correlation extrapolated from triple and quadruple zeta (both by PySCF), and Psi4's DLPNO-CCSD(T) less its local MP2 in triple zeta, with its normal cut-offs, but for a tight one on pairs and looser ones on triples. The bases are jun-cc-pV(n+d)Z for H, B to F and Al to Cl, cc-pwCVnZ for the d block, and aug-cc-pwCVnZ less its highest diffuse shell for the heavier p block, with core potentials from Cu on. The d block's outer cores and the heavier p block's d shells are correlated, and other cores are frozen. On 14 small reactions of ours, the local approximation was 0.014 eV (0.6% of their mean size) from canonical CCSD(T) on average, and at most 0.04 eV (3%), and bound every complex a little too weakly.", "charges_and_bond_orders": "Charges, Wiberg's bond orders (both in intrinsic atomic orbitals) and frontier levels are ωB97M-V's in SMD. Atoms are numbered by their lines in that point's own structure, and angles are in degrees.", "free_energies": "A free energy adds to each method's energy the zero-point and thermal terms of a rigid rotor and harmonic oscillator, with Grimme's free-rotor entropy for soft modes, at 1 mol/L. Each state is the lowest arrangement that was found for it, with no symmetry number or entropy of conformers, so values are for one bond. Changes of conformer and of hydrogen bonds, the moves of protons away from an intermediate's centre or within the reactants' and products' complexes, and a metal's uptake of water are all taken to be fast.", "barriers_and_rates": "The barrier is the largest rise in free energy along the path, from the separate reactants, their complex, or any intermediate that is reached before that rise's top. B3LYP-D4, with estimated thermal terms, judges which minima off the path are so reached. But where such a minimum seemed deep enough to raise the barrier, and its way in lay within about 30 kJ/mol of that top, ωB97M-V at 25 °C settles it for all methods. Every method's barrier is along the path that is lowest by ωB97M-V, which needn't be its own lowest. Rates are Eyring's, with no tunnelling or recrossing. The continuum is that of pure water at 25 °C at every temperature, which is a rough stand-in for a hot or concentrated bath, and its own entropy is counted in the energy. Bringing molecules together costs a gas's entropy here, so a barrier from the separate reactants probably grows too fast with temperature, by roughly 15 kJ/mol in 100 K, and these rates give no reliable activation energy."}, "known_errors": "These calculations missed their check against measurements, in every method. On 31 measured rates of molecules in water, ωB97M-V's barriers are 13 kJ/mol (17%) off on average, which is over a hundredfold in rate. It orders 49 of 53 clearly different pairs of molecules' rates rightly, but its differences are about as far off as the measured ones are large. Against 19 etch rates of Si, Ge and their compounds, each taken as one site's barrier, it's 27 kJ/mol (30%) off, and orders only 16 of 21 clear pairs rightly, so it doesn't predict selectivities. Its 22 activation energies are 30 kJ/mol (51%) too low on average. No molecule tested an oxidation, fluoride's attack on Si, or any bond of Si or Ge but Si–O, and nothing tested HfO₂, ZrO₂, a low-k film or any III–V compound but AlN. For bonds of Ge, ωB97M-V rightly makes SiGe slower than Si in TMAH, but with a barrier 40 kJ/mol (46%) too high. That of Ge in H₂O₂ is 57 (83%) too high, which wrongly makes it slower than Si there, though it really etches far faster. In our own tests, three new searches in place of the one, with an earlier and less thorough way of following them up, moved 102 barriers by 4 kJ/mol (6%) on average, 13 of them by over 10, and by at most 26. Converging and vibrating the structures again in a triple-zeta basis on every atom moved 21 smaller cases' barriers by 1.2 kJ/mol (1.4%) on average, and by at most 4. The forces leave out the grid's response. Adding it, on a finer grid, moved 34 structures' free energies by 0.3 kJ/mol on average (0.4% of a typical barrier), and by at most 3.", "separate_reactants": {"about": "The zero of every level is the cluster alone at 1 mol/L, and the etchant together with its waters at 1 mol/L, each in the continuum. The etchant's waters are arranged as in a further search, for forms with fewer hydrogen bonds, whose softer vibrations lower the free energy. ", "cluster": {"centre": "Ge2", "centre's_charge": 0.59, "centre's_neighbours": [{"atoms": "Ge2–H6", "group": "H, which leaves", "length_ang": 1.544, "bond_order": 0.95, "charge": -0.09}, {"atoms": "Ge2–O1", "group": "OH", "length_ang": 1.845, "bond_order": 0.73, "charge": -0.89, "hydrogen_bonds_accepted": 0, "angle_from_the_leaving_atom": 101}, {"atoms": "Ge2–Ge3", "group": "GeH₃", "length_ang": 2.444, "bond_order": 0.96, "charge": 0.25, "angle_from_the_leaving_atom": 112}, {"atoms": "Ge2–Ge4", "group": "GeH₃", "length_ang": 2.443, "bond_order": 0.96, "charge": 0.25, "angle_from_the_leaving_atom": 112}], "highest_filled_eV": -9.004, "lowest_empty_eV": 1.026}, "etchant_with_its_waters": {"molecules": "HF₂⁻ + 3 H₂O", "highest_filled_eV": -11.33, "imaginary_modes_counted_as_real_per_cm": ["52i"]}}, "mechanism": "associative: the centre takes a new group, and the bond breaks afterwards", "lowest_path_found": [{"point": "the reactants' complex", "molecules": "Ge₃H₈O + HF₂⁻ + 3 H₂O", "free_energy_at_25_C_kJ_per_mol": {"ωB97M-V": 33.4, "PBE0-D3(BJ)": 29.9, "r²SCAN-D4": 24.9, "LC-ωPBE-D3(BJ)": 37.4, "ωB97M-V in C-PCM": 32.1}, "energy_without_thermal_terms_by_ωB97M-V_kJ_per_mol": -43.2, "centre": "Ge2", "centre's_charge": 0.58, "centre's_neighbours": [{"atoms": "Ge2–H5", "group": "H, which leaves", "length_ang": 1.544, "bond_order": 0.95, "charge": -0.09}, {"atoms": "Ge2–O1", "group": "OH", "length_ang": 1.841, "bond_order": 0.73, "charge": -0.86, "hydrogen_bonds_accepted": 1, "angle_from_the_leaving_atom": 102}, {"atoms": "Ge2–Ge3", "group": "GeH₃", "length_ang": 2.442, "bond_order": 0.96, "charge": 0.26, "angle_from_the_leaving_atom": 112}, {"atoms": "Ge2–Ge4", "group": "GeH₃", "length_ang": 2.443, "bond_order": 0.96, "charge": 0.24, "angle_from_the_leaving_atom": 112}]}, {"point": "held point 1", "what": "No lower saddle was found for this part, in which Ge2–F6 forms. In its place this is the structure relaxed with Ge2–F6 held apart, from which DFT falls to the bonded side when it's let go.", "force_left_on_that_bond_eV_per_ang": 0.12, "free_energy_at_25_C_kJ_per_mol": {"ωB97M-V": 67.7, "PBE0-D3(BJ)": 67.2, "r²SCAN-D4": 64.7, "LC-ωPBE-D3(BJ)": 68.9, "ωB97M-V in C-PCM": 67.8}, "energy_without_thermal_terms_by_ωB97M-V_kJ_per_mol": -2.1, "centre": "Ge2", "centre's_charge": 0.55, "centre's_neighbours": [{"atoms": "Ge2–H5", "group": "H, which leaves", "length_ang": 1.54, "bond_order": 0.95, "charge": -0.07}, {"atoms": "Ge2–O1", "group": "OH", "length_ang": 1.881, "bond_order": 0.66, "charge": -0.8, "hydrogen_bonds_accepted": 1, "angle_from_the_leaving_atom": 99}, {"atoms": "Ge2–Ge3", "group": "GeH₃", "length_ang": 2.446, "bond_order": 0.96, "charge": 0.26, "angle_from_the_leaving_atom": 113}, {"atoms": "Ge2–Ge4", "group": "GeH₃", "length_ang": 2.44, "bond_order": 0.97, "charge": 0.28, "angle_from_the_leaving_atom": 114}, {"atoms": "Ge2–F6", "group": "F", "length_ang": 3.366, "bond_order": 0, "charge": -0.74, "hydrogen_bonds_accepted": 2, "angle_from_the_leaving_atom": 74}]}, {"point": "intermediate 1", "what": "an adduct", "molecules": "Ge₃H₈OF⁻ + HF + 3 H₂O", "free_energy_at_25_C_kJ_per_mol": {"ωB97M-V": 46.1, "PBE0-D3(BJ)": 48.5, "r²SCAN-D4": 41.8, "LC-ωPBE-D3(BJ)": 50.6, "ωB97M-V in C-PCM": 41.5}, "energy_without_thermal_terms_by_ωB97M-V_kJ_per_mol": -23.3, "centre": "Ge2", "centre's_charge": 0.57, "centre's_neighbours": [{"atoms": "Ge2–H5", "group": "H, which leaves", "length_ang": 1.536, "bond_order": 0.94, "charge": -0.09}, {"atoms": "Ge2–O1", "group": "OH", "length_ang": 1.99, "bond_order": 0.5, "charge": -0.81, "hydrogen_bonds_accepted": 1, "angle_from_the_leaving_atom": 91}, {"atoms": "Ge2–Ge3", "group": "GeH₃", "length_ang": 2.437, "bond_order": 0.96, "charge": 0.26, "angle_from_the_leaving_atom": 118}, {"atoms": "Ge2–Ge4", "group": "GeH₃", "length_ang": 2.432, "bond_order": 0.97, "charge": 0.28, "angle_from_the_leaving_atom": 119}, {"atoms": "Ge2–F6", "group": "F", "length_ang": 2.233, "bond_order": 0.22, "charge": -0.66, "hydrogen_bonds_accepted": 2, "angle_from_the_leaving_atom": 83}]}, {"point": "saddle 1", "what": "Between the two ends of its descents, Ge2–H5 breaks and H18 moves from F7 to H5.", "unstable_mode_per_cm": "429i", "that_mode_mostly_changes": ["F7–H18", "H5–H18", "Ge2–H5"], "free_energy_at_25_C_kJ_per_mol": {"ωB97M-V": 126.0, "PBE0-D3(BJ)": 121.8, "r²SCAN-D4": 105.6, "LC-ωPBE-D3(BJ)": 135.4, "ωB97M-V in C-PCM": 124.3}, "energy_without_thermal_terms_by_ωB97M-V_kJ_per_mol": 55.0, "centre": "Ge2", "centre's_charge": 0.83, "centre's_neighbours": [{"atoms": "Ge2–H5", "group": "H₂, which leaves", "length_ang": 1.934, "bond_order": 0.35, "charge": -0.27}, {"atoms": "Ge2–O1", "group": "OH", "length_ang": 1.846, "bond_order": 0.7, "charge": -0.84, "hydrogen_bonds_accepted": 1, "angle_from_the_leaving_atom": 87}, {"atoms": "Ge2–Ge3", "group": "GeH₃", "length_ang": 2.443, "bond_order": 0.93, "charge": 0.28, "angle_from_the_leaving_atom": 86}, {"atoms": "Ge2–Ge4", "group": "GeH₃", "length_ang": 2.446, "bond_order": 0.93, "charge": 0.26, "angle_from_the_leaving_atom": 91}, {"atoms": "Ge2–F6", "group": "F", "length_ang": 1.938, "bond_order": 0.41, "charge": -0.64, "hydrogen_bonds_accepted": 1, "angle_from_the_leaving_atom": 173}], "other_changing_bonds": [{"atoms": "H5–H18", "length_ang": 1.011, "bond_order": 0.42}, {"atoms": "F7–H18", "length_ang": 1.155, "bond_order": 0.39}]}, {"point": "the products' complex", "molecules": "Ge₃H₇OF + F⁻ + H₂ + 3 H₂O", "free_energy_at_25_C_kJ_per_mol": {"ωB97M-V": 9.5, "PBE0-D3(BJ)": 18.9, "r²SCAN-D4": 2.3, "LC-ωPBE-D3(BJ)": 18.7, "ωB97M-V in C-PCM": 14.2}, "energy_without_thermal_terms_by_ωB97M-V_kJ_per_mol": -41.1, "centre": "Ge2", "centre's_charge": 0.95, "centre's_neighbours": [{"atoms": "Ge2–H5", "group": "H₂, which leaves", "length_ang": 4.389, "bond_order": 0, "charge": 0.0}, {"atoms": "Ge2–O1", "group": "OH", "length_ang": 1.8, "bond_order": 0.81, "charge": -0.87, "hydrogen_bonds_accepted": 1}, {"atoms": "Ge2–Ge3", "group": "GeH₃", "length_ang": 2.445, "bond_order": 0.94, "charge": 0.29}, {"atoms": "Ge2–Ge4", "group": "GeH₃", "length_ang": 2.452, "bond_order": 0.93, "charge": 0.25}, {"atoms": "Ge2–F6", "group": "F", "length_ang": 1.837, "bond_order": 0.55, "charge": -0.59, "hydrogen_bonds_accepted": 1}]}], "barrier": {"at_25_C_kJ_per_mol": {"ωB97M-V": 126.0, "PBE0-D3(BJ)": 121.8, "r²SCAN-D4": 105.6, "LC-ωPBE-D3(BJ)": 135.4, "ωB97M-V in C-PCM": 124.3}, "range_over_the_methods_kJ_per_mol": 29.8, "that_range_as_percent_of_ωB97M-V's_barrier": 24, "by_ωB97M-V_it_runs": "from the separate reactants to saddle 1", "its_parts_by_ωB97M-V_kJ_per_mol": {"energy_in_a_vacuum": 8.0, "the_continuum": 47.0, "zero_point_energy": 6.1, "thermal_enthalpy": -5.6, "minus_T_times_entropy": 70.4}, "the_same_rise_by_the_structures'_B3LYP-D4_kJ_per_mol": 129.1}, "rates": [{"celsius": 25, "barrier_by_ωB97M-V_kJ_per_mol": 126.0, "log10_of_the_rate_per_second_with_1_mol_per_L_of_etchant": {"ωB97M-V": -9.3, "PBE0-D3(BJ)": -8.6, "r²SCAN-D4": -5.7, "LC-ωPBE-D3(BJ)": -10.9, "ωB97M-V in C-PCM": -9.0}, "log10_of_the_dilute_rate_constant_from_the_separate_reactants_by_ωB97M-V_L_per_mol_s": -9.3}, {"celsius": 80, "barrier_by_ωB97M-V_kJ_per_mol": 138.4, "log10_of_the_rate_per_second_with_1_mol_per_L_of_etchant": {"ωB97M-V": -7.6, "PBE0-D3(BJ)": -7.0, "r²SCAN-D4": -4.6, "LC-ωPBE-D3(BJ)": -9.0, "ωB97M-V in C-PCM": -7.3}}], "another_path": {"mechanism": "direct: no adduct of the new group was found to lie on the path", "points": ["the reactants' complex", {"point": "saddle 2", "what": "Between the two ends of its descents, Ge2–F6 forms, Ge2–H5 breaks and H18 moves from F7 to H5.", "unstable_mode_per_cm": "515i", "that_mode_mostly_changes": ["F7–H18", "H5–H18"], "free_energy_at_25_C_kJ_per_mol": {"ωB97M-V": 130.4, "PBE0-D3(BJ)": 126.3, "r²SCAN-D4": 109.1, "LC-ωPBE-D3(BJ)": 139.4, "ωB97M-V in C-PCM": 128.0}, "energy_without_thermal_terms_by_ωB97M-V_kJ_per_mol": 58.2, "centre": "Ge2", "centre's_charge": 0.84, "centre's_neighbours": [{"atoms": "Ge2–H5", "group": "H₂, which leaves", "length_ang": 1.971, "bond_order": 0.3, "charge": -0.26}, {"atoms": "Ge2–O1", "group": "OH", "length_ang": 1.843, "bond_order": 0.7, "charge": -0.83, "hydrogen_bonds_accepted": 1, "angle_from_the_leaving_atom": 84}, {"atoms": "Ge2–Ge3", "group": "GeH₃", "length_ang": 2.443, "bond_order": 0.93, "charge": 0.28, "angle_from_the_leaving_atom": 84}, {"atoms": "Ge2–Ge4", "group": "GeH₃", "length_ang": 2.446, "bond_order": 0.93, "charge": 0.27, "angle_from_the_leaving_atom": 88}, {"atoms": "Ge2–F6", "group": "F", "length_ang": 1.931, "bond_order": 0.42, "charge": -0.64, "hydrogen_bonds_accepted": 1, "angle_from_the_leaving_atom": 173}], "other_changing_bonds": [{"atoms": "H5–H18", "length_ang": 0.971, "bond_order": 0.49}, {"atoms": "F7–H18", "length_ang": 1.215, "bond_order": 0.34}]}, "the products' complex"], "barrier_at_25_C_kJ_per_mol": {"ωB97M-V": 130.4, "PBE0-D3(BJ)": 126.3, "r²SCAN-D4": 109.1, "LC-ωPBE-D3(BJ)": 139.4, "ωB97M-V in C-PCM": 128.0}}, "net_reaction": {"about": "That bond's reaction with the neutral reagent, between separate molecules in the continuum with no explicit water, each at 1 mol/L but for water, which is pure. Against eight measured equilibria, ωB97M-V's net reactions are 28 kJ/mol (109%) too favourable for the four in which HF replaces a borate's OH, and 6 (47%) off on average for the rest. Against the NBS tables (Wagman et al., J. Phys. Chem. Ref. Data 11, Suppl. 2, 1982), ωB97M-V in SMD hydrates a lone HF 14 kJ/mol (43%) too weakly, and a water 4 kJ/mol (16%) too strongly, which by itself makes the side with HF too high.", "smiles": "F + [OH][GeH]([GeH3])[GeH3] >> [H][H] + [OH][Ge]([F])([GeH3])[GeH3]", "free_energy_at_25_C_kJ_per_mol": {"ωB97M-V": -52.0, "PBE0-D3(BJ)": -42.6, "r²SCAN-D4": -57.4, "LC-ωPBE-D3(BJ)": -46.2, "CCSD(T)": -43.9, "ωB97M-V in C-PCM": -50.6}, "energy_without_thermal_terms_by_ωB97M-V_kJ_per_mol": -48.3}, "starts_in_the_search": 9866, "series": ["Ge–H, with OH or GeH₃ on the centre, in which what changes is the number of GeH₃ groups on the centre", "M(OH)–H with two M′H₃ groups, in which what changes is the elements M and M′", "Ge(GeH₃)₂(OH)–H with each etchant"], "structures_ang": {"the separate cluster": ["O 2.057 -0.289 0.924", "Ge 0.764 0.193 -0.300", "Ge -0.419 -1.825 -1.007", "Ge -0.672 1.883 0.724", "H 1.656 -0.690 1.712", "H 1.636 0.779 -1.431", "H -1.472 -1.474 -2.078", "H 0.562 -2.861 -1.594", "H -1.140 -2.458 0.201", "H -1.389 1.284 1.951", "H 0.155 3.101 1.184", "H -1.737 2.357 -0.285"], "the reactants' complex": ["O 0.290 -0.491 1.431", "Ge 1.418 0.961 1.337", "Ge 0.404 2.790 2.598", "Ge 1.805 1.488 -1.017", "H 2.692 0.416 2.019", "F -2.714 -1.109 -1.232", "F -2.213 0.170 0.607", "O -0.462 -1.133 -2.692", "O 0.810 -2.377 -0.513", "O -1.772 -3.540 -0.331", "H -0.622 -0.242 1.160", "H 1.372 3.989 2.658", "H -0.899 3.243 1.910", "H 0.073 2.345 4.038", "H 2.657 2.769 -1.137", "H 0.456 1.732 -1.726", "H 2.537 0.339 -1.739", "H -2.461 -0.425 -0.262", "H -0.168 -0.215 -2.795", "H -1.321 -1.070 -2.209", "H 0.484 -1.919 -1.320", "H 0.678 -1.713 0.206", "H -0.826 -3.276 -0.333", "H -2.219 -2.732 -0.659"], "held point 1": ["O 1.520 -0.850 -2.908", "Ge 0.543 -0.134 -1.468", "Ge 1.034 -1.578 0.443", "Ge 1.255 2.194 -1.306", "H -0.880 -0.327 -2.023", "F -1.499 1.678 0.500", "F 1.095 -3.148 -3.595", "O -0.092 1.418 2.599", "O -1.901 -0.604 3.361", "O -2.925 -0.412 0.740", "H 2.475 -0.711 -2.802", "H 1.839 -2.795 -0.057", "H -0.257 -2.073 1.118", "H 1.884 -0.820 1.482", "H 2.549 2.359 -2.132", "H 0.186 3.148 -1.872", "H 1.558 2.566 0.156", "H 1.277 -2.204 -3.301", "H -0.607 1.542 1.739", "H 0.748 1.015 2.334", "H -1.206 0.076 3.212", "H -2.353 -0.639 2.488", "H -2.390 0.435 0.603", "H -3.852 -0.139 0.690"], "intermediate 1": ["O 1.229 -0.688 -2.939", "Ge 0.235 0.093 -1.401", "Ge 0.816 -1.592 0.262", "Ge 1.333 2.263 -1.355", "H -1.098 -0.059 -2.150", "F -1.055 0.997 0.181", "F 0.571 -2.877 -3.584", "O -0.039 1.653 2.500", "O -2.007 0.001 3.682", "O -2.812 -0.729 1.069", "H 2.187 -0.685 -2.784", "H 1.199 -0.931 1.601", "H 2.018 -2.428 -0.229", "H -0.363 -2.555 0.520", "H 1.918 2.522 0.048", "H 2.484 2.330 -2.383", "H 0.327 3.388 -1.674", "H 0.875 -1.905 -3.290", "H -0.383 1.427 1.594", "H 0.810 1.191 2.555", "H -1.283 0.597 3.390", "H -2.368 -0.334 2.832", "H -2.433 -1.598 0.867", "H -2.160 -0.082 0.688"], "saddle 1": ["O 0.643 1.566 -0.322", "Ge -0.812 0.504 -0.725", "Ge -2.135 1.268 -2.631", "Ge -1.110 -1.617 0.458", "H 0.319 -0.348 -2.042", "F -1.776 1.497 0.630", "F 2.163 -1.353 -1.515", "O 2.654 -1.712 1.104", "O -0.689 1.197 3.132", "O 1.877 0.831 2.021", "H 1.333 1.444 -0.992", "H -3.416 1.998 -2.178", "H -1.281 2.225 -3.486", "H -2.520 0.045 -3.485", "H -2.595 -1.745 0.859", "H -0.733 -2.794 -0.461", "H -0.251 -1.670 1.733", "H 1.176 -0.813 -1.777", "H 2.461 -1.601 0.143", "H 1.964 -2.315 1.420", "H -1.144 1.324 2.273", "H 0.236 0.999 2.866", "H 2.170 -0.081 1.792", "H 1.466 1.150 1.182"], "the products' complex": ["O 1.676 -0.386 -0.199", "Ge 0.519 0.021 1.119", "Ge 1.823 0.972 2.955", "Ge -1.552 1.030 0.280", "H -3.378 -1.823 1.937", "F 0.013 -1.648 1.693", "F 0.472 -1.409 -2.216", "O 1.944 1.987 -1.786", "O -0.937 -2.998 -0.667", "O -0.153 0.851 -3.292", "H 1.215 -0.798 -0.995", "H 0.907 1.131 4.181", "H 2.352 2.348 2.514", "H 2.995 0.032 3.284", "H -2.177 0.134 -0.801", "H -2.527 1.197 1.459", "H -1.205 2.409 -0.306", "H 2.006 1.237 -1.159", "H 1.199 1.712 -2.367", "H -3.097 -1.990 1.250", "H -0.695 -2.663 0.214", "H -0.427 -2.412 -1.286", "H 0.035 -0.048 -2.892", "H -1.009 1.114 -2.921"], "saddle 2": ["O -1.297 -0.930 -0.502", "Ge -0.594 0.765 -0.677", "Ge -2.156 2.409 -1.586", "Ge 1.506 1.292 0.461", "H -1.536 1.110 1.019", "F 0.209 0.235 -2.351", "F -1.179 0.174 2.963", "O 2.103 -2.390 0.815", "O -0.441 -2.142 1.782", "O 1.839 -1.970 -1.955", "H -1.053 -1.445 -1.288", "H -3.588 1.848 -1.485", "H -2.055 3.695 -0.743", "H -1.832 2.730 -3.058", "H 1.688 0.439 1.726", "H 2.704 1.082 -0.484", "H 1.431 2.778 0.868", "H -1.363 0.689 1.877", "H 2.631 -1.655 1.161", "H 1.213 -2.277 1.239", "H -0.621 -1.376 2.373", "H -0.788 -1.809 0.918", "H 1.896 -2.076 -0.979", "H 1.284 -1.176 -2.096"]}, "run_times": ["search by a learned potential (OrbMol-v2) plus a model of solvation (24 atoms): 714 s on 32 vCPUs (AMD EPYC).", "convergence of saddles, with the descents to their ends, by B3LYP-D4 in C-PCM water, in PySCF, 3 runs (24 atoms): 448 to 841 s each on 8 vCPUs (AMD EPYC).", "relaxation of the lowest candidates by B3LYP-D4 in C-PCM water, in PySCF, 3 runs (24 atoms): 456 to 674 s each on 8 vCPUs (AMD EPYC, Intel Xeon).", "vibrations by B3LYP-D4 in C-PCM water, in PySCF, 8 runs (12 to 24 atoms): 124 to 1,065 s each on 16 vCPUs (AMD EPYC, Intel Xeon).", "search by a learned potential (OrbMol-v2) plus a model of solvation, 3 runs (12 atoms): 18 to 333 s each on 16 vCPUs (AMD EPYC).", "relaxation of the lowest candidates by B3LYP-D4 in C-PCM water, in PySCF, 5 runs (2 to 12 atoms): 12 to 145 s each on 4 vCPUs (AMD EPYC).", "vibrations by B3LYP-D4 in C-PCM water, in PySCF, 3 runs (2 to 12 atoms): 4 to 189 s each on 4 vCPUs (AMD EPYC).", "search by a learned potential (OrbMol-v2) plus a model of solvation, 2 runs (2 atoms): 11 to 13 s each on 4 vCPUs (AMD EPYC).", "def2-TZVPD single points in PySCF, in four functionals in SMD water, and in ωB97M-V also in C-PCM and a vacuum, 11 runs (2 to 24 atoms): 5 to 792 s each on 4 vCPUs (AMD EPYC, Intel Xeon)."]}